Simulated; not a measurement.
{"formula": "Mg4Rh5In", "space_group": "P4/mmm", "property": "optical response and colour of a metal", "method": {"name": "r²SCAN", "program": "dft", "known_error": "In our tests on 21 metals, its reflectance near 633 nm missed the measured one by 4 percentage points in the median, but by 19 to 28 in copper, TiN and AuAl₂, and in an earlier test by 38 in VN."}, "notes": ["The spectrum is that of independent particles, without local fields or spin–orbit coupling. The free electrons' damping isn't calculated, but taken as 0.1 eV. The transitions between bands are smeared by 0.1 eV, and their lifetimes, which would smooth peaks and dips, are left out.", "A reflectance is a flat surface's at normal incidence, and the colour is that of its mirror reflection in daylight. They and ε are means over polarisations. The film is free-standing and has that mean ε, and the sunlight is AM1.5G. The sphere is far smaller than the wavelength, and a value for a range is a mean over photon energy.", "The lowest plasmon is taken as the first energy at which ε₁ rises through zero with an ε₂ under 2, or under 5 if that zero is sharp. The strongest peak of energy loss can lie far higher. Over 8 eV ε₁ often grazes zero, so the plasmon can be many eV wide, and another zero could have counted. Its energy hasn't been tested against measurement."], "structure": {"cell": {"a": 3.121, "c": 15.514}, "sites": [["Mg", "2g", 0, 0, 0.0985], ["Mg", "2g", 0, 0, 0.2951], ["Rh", "1c", 0.5, 0.5, 0], ["Rh", "2h", 0.5, 0.5, 0.1968], ["Rh", "2h", 0.5, 0.5, 0.3962], ["In", "1b", 0, 0, 0.5]], "relaxed_in": "r²SCAN", "starting_structure": "a calculated one, made by putting other elements into a structure from the Materials Project or the Crystallography Open Database and relaxing it with the learned potential PET-OMat"}, "values": {"unscreened_plasma_energy_of_free_electrons_eV": 6.03, "least_unscreened_plasma_energy_over_polarisations_eV": 5.08, "polarisation_of_plasmon_and_onset": "across c", "lowest_plasmon_eV": 15.31, "interband_onset_eV": null, "reflectance_percent": {"450 nm": 51, "550 nm": 54, "633 nm": 57, "650 nm": 57}, "permittivity_at_633_nm": {"ε1": -5.5, "ε2": 14}, "interband_ε2": {"0.5 eV": 45, "0.75 eV": 24, "1 eV": 14, "1.25 eV": 12, "1.5 eV": 13, "2 eV": 13, "3 eV": 8.4, "5 eV": 6.7}, "plasmonic_quality_−ε1/ε2_at_633_nm": 0.4, "colour_CIELAB": {"L*": 78, "a*": 2, "b*": 3, "C*": 3}, "sunlight_absorbed_by_an_opaque_piece_percent": 35, "daylight_through_a_10_nm_film_percent": 33, "width_of_hyperbolic_range_eV": 0.0, "absorption_of_a_small_sphere_in_water_um2_per_um3": {"400 to 700 nm": 24, "700 to 1350 nm": 6.8}, "mean_interband_ε2_from_800_to_2500_nm": 19}, "ground_state": {"method": "r²SCAN", "program": "dft", "energy_above_hull_meV_per_atom": 19, "magnetic_order": "none"}, "notes_on_the_results": {"notes": ["The free electrons' plasma energy is 6.03 eV (6.4 across c and 5.1 along c). The plasmon is given for light polarised across c, where the crystal conducts best. That polarisation's ε₁ first rises through zero at 4.42 eV, but with an ε₂ of 4.8 that is too damped to count as a plasmon. With such a loss a zero counts only if its width is under a fifth of its energy, and this one's width is 1.93 eV. The lowest zero that is sharp, or has little loss, is the plasmon at 15.31 eV.", "Up to 8 eV, the mean ε₂ of the transitions between bands has a local peak of 6.7 at 5.0 eV. For light polarised across c, the ε₂ of the transitions between bands is already over 1 at 0.3 eV, the lowest energy that is looked at, so no onset is given. A clear window, in which it stays under 1 just above the plasmon, is looked for only where the plasmon lies under 5 eV.", "Between 0.5 and 5 eV, a small sphere of it in water absorbs with its most prominent peak at 4.28 eV, where its cross-section for each volume is 68 μm² per μm³ and ε is −0.76 + 5.0i. The sphere's plasmon needs ε₁ near −3.5 and a small ε₂.", "From 4.88 eV to 5.14 eV, ε₁ is negative for one polarisation and positive for another, and that is the widest of several such stretches. But to count as hyperbolic it has to be larger in size than ε₂ in both, and no such range is 0.05 eV wide. Within that stretch it comes nearest at 5.01 eV, where ε is 0.74 + 6.7i across c and −0.73 + 6.8i along c."]}, "run_times": {"this_property": ["r²SCAN single point with independent-particle optics (10 atoms, 392 k-points, 143 bands, k·p interpolation between the k-points): 1.7 min on 4 vCPUs (AMD EPYC)."]}}